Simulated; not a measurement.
{"formula": "(H3O)Nd(SO4)2", "space_group": "P2_1/c", "property": "phonon spectrum", "method": {"name": "harmonic phonons by finite displacements in r²SCAN+rVV10", "program": "Our DFT code for the forces and phonopy 4.13 for the interpolation, with our own scripts for the force constants and sums", "known_error": "In our tests of r²SCAN on insulators without moments, the highest optical frequency at Γ, without any longitudinal shift, was typically 1.3% from the measured one (91 crystals) and the entropy at 298 K 1.2% (62), with nine in ten within about 6 and 4%, but one soft polar mode was 30% too low."}, "notes": ["The force constants are from frozen waves at 8 distinct wavevectors, on a superlattice that is at least 13 Å across.", "The LO–TO splitting is from Born charges and ε∞ found by perturbation theory in our DFT code with r²SCAN.", "The optical frequencies at Γ are without the shift of the longitudinal modes.", "The sums over the modes are given whether or not the crystal survives to each temperature, and leave out anharmonicity and thermal expansion.", "The sums also lack the part of the 4f electrons that are held in the core.", "An instability between the calculated wavevectors could be missed, as could a weak one to a uniform strain.", "The Debye temperature is that of a Debye spectrum with the same mean frequency, and can lie far from the usual one, which rests on the sound waves.", "The dispersion's lines are in the reciprocal axes of the conventional cell, and run from Γ up to the wave that doubles the primitive cell. A point with * is interpolated, which is least sure for the lowest branches, and can make a real mode imaginary. At ζ = 0 the longitudinal modes have their shift for that direction. Only the lowest and the highest modes are listed, and … stands for the rest.", "Wavevectors q are in the reciprocal axes of the conventional cell.", "Our tests of these vibrations against measurement had no crystal with a partly filled 4f shell in the core.", "The remaining notes are on the crystal's structure and ground state.", "The crystal lies 7 meV per atom above another structure of this formula, one from Alexandria in space group P2_1/c too but with its atoms arranged differently.", "A real form can lie above another if it is made at high pressure or temperature. DFT can also misrank two forms, as r²SCAN puts rutile above anatase, and hcp Co above bcc.", "Nd is calculated as trivalent, with its 4f electrons held in the core, so their moment and levels are left out. Its PAW file is pslibrary's, regenerated with an added f projector that was set by agreement with VASP.", "The gap in r²SCAN+rVV10 is usually too narrow, but the 4f levels that are left out, above all Pr's and Tb's, can really lie inside a wide gap, and make the real one narrower still."], "caution": "The crystal's structure or ground state is in some doubt; see the notes after the results.", "structure": {"cell": {"a": 8.597, "b": 6.967, "c": 10.619, "beta": 90.96}, "sites": [["Nd", "4e", 0.0586, 0.1688, 0.3456], ["H", "4e", 0.3525, 0.5304, 0.6601], ["H", "4e", 0.4105, 0.7443, 0.1297], ["H", "4e", 0.4667, 0.071, 0.8672], ["S", "4e", 0.1917, 0.6646, 0.3913], ["S", "4e", 0.2774, 0.3502, 0.0825], ["O", "4e", 0.1005, 0.5093, 0.323], ["O", "4e", 0.1326, 0.6781, 0.5199], ["O", "4e", 0.115, 0.0704, 0.5627], ["O", "4e", 0.1512, 0.6619, 0.8129], ["O", "4e", 0.2645, 0.1949, 0.1791], ["O", "4e", 0.3112, 0.2653, 0.9582], ["O", "4e", 0.3568, 0.6291, 0.392], ["O", "4e", 0.3836, 0, 0.6211], ["O", "4e", 0.4362, 0.628, 0.6662]], "relaxed_in": "r²SCAN+rVV10", "starting_structure": "a measured one from the Crystallography Open Database"}, "values": {"has_imaginary_modes": false, "highest_frequency_cm-1": 3314, "optical_frequencies_at_gamma_cm-1": [69, 73, 80, 82, 82, 83, 90, 102, 107, 113, 113, 115, 117, 117, 121, 124, 126, 126, 134, 137, 141, 142, 143, 151, 153, 154, 154, 157, 162, 164, 165, 167, 170, 170, 170, 172, 173, 178, 180, 180, 181, 182, 189, 191, 197, 198, 198, 200, 202, 203, 211, 213, 214, 215, 216, 216, 220, 228, 230, 235, 237, 251, 256, 256, 260, 273, 273, 275, 284, 337, 342, 347, 353, 412, 420, 428, 429, 440, 444, 446, 449, 472, 473, 474, 474, 485, 487, 488, 494, 543, 551, 556, 562, 563, 569, 582, 582, 582, 586, 588, 591, 591, 595, 600, 603, 609, 613, 615, 621, 630, 635, 636, 641, 650, 655, 655, 657, 667, 668, 669, 672, 902, 928, 939, 947, 971, 971, 976, 977, 982, 985, 987, 993, 993, 997, 999, 1000, 1005, 1019, 1034, 1053, 1083, 1088, 1098, 1116, 1117, 1123, 1136, 1191, 1232, 1242, 1244, 1252, 1256, 1260, 1282, 1289, 1583, 1585, 1590, 1593, 1641, 1645, 1651, 1659, 3216, 3219, 3221, 3224, 3227, 3234, 3235, 3245, 3285, 3286, 3290, 3296], "highest_longitudinal_frequency_at_gamma_cm-1": 3314, "frequencies_at_zone_boundary_cm-1": {"q = (1/2, 0, 0)": [27, 35, 56, 65, 70, 73, 79, 88, 90, 90, 91, 92, 95, 104, 106, 114, 115, 119, 122, 124, 127, 136, 136, 141, 142, 144, 149, 150, 160, 160, 160, 161, 163, 165, 166, 169, 171, 172, 172, 178, 178, 179, 180, 186, 187, 189, 191, 193, 194, 197, 200, 202, 209, 211, 211, 214, 220, 220, 225, 226, 231, 237, 249, 251, 254, 258, 260, 267, 276, 280, 281, 286, 333, 340, 350, 356, 418, 419, 424, 432, 438, 443, 443, 449, 471, 474, 475, 476, 483, 486, 491, 494, 542, 550, 564, 565, 566, 570, 578, 578, 580, 580, 592, 593, 595, 598, 601, 602, 611, 613, 614, 621, 632, 634, 637, 637, 657, 658, 659, 661, 666, 666, 669, 671, 904, 926, 937, 947, 971, 972, 980, 982, 985, 985, 986, 991, 997, 997, 1000, 1001, 1006, 1031, 1036, 1055, 1086, 1089, 1109, 1111, 1116, 1123, 1129, 1190, 1243, 1246, 1247, 1249, 1262, 1278, 1290, 1300, 1585, 1585, 1591, 1594, 1641, 1645, 1651, 1658, 3216, 3220, 3222, 3225, 3228, 3235, 3237, 3286, 3286, 3289, 3290, 3301], "q = (0, 0, 1/2)": [41, 41, 44, 44, 67, 67, 79, 79, 100, 100, 104, 104, 110, 110, 114, 114, 122, 122, 124, 124, 134, 134, 137, 137, 145, 145, 150, 150, 155, 155, 160, 160, 165, 165, 168, 168, 170, 170, 174, 174, 176, 176, 186, 186, 189, 189, 194, 194, 199, 199, 200, 200, 206, 206, 216, 216, 219, 219, 223, 223, 233, 233, 236, 236, 252, 252, 261, 261, 276, 276, 281, 281, 338, 338, 352, 352, 415, 415, 430, 430, 443, 443, 447, 447, 473, 473, 475, 475, 484, 484, 493, 493, 546, 546, 559, 559, 566, 566, 582, 582, 584, 584, 589, 589, 594, 594, 603, 603, 612, 612, 617, 617, 631, 631, 642, 642, 658, 658, 662, 662, 664, 664, 671, 671, 928, 928, 943, 943, 971, 971, 977, 977, 985, 985, 991, 991, 995, 995, 1000, 1000, 1012, 1012, 1047, 1047, 1093, 1093, 1108, 1108, 1126, 1126, 1188, 1188, 1235, 1235, 1255, 1255, 1264, 1264, 1285, 1285, 1583, 1583, 1592, 1592, 1642, 1642, 1656, 1656, 3217, 3217, 3223, 3223, 3230, 3230, 3242, 3242, 3286, 3286, 3293, 3293], "q = (1/2, 0, 1/2)": [45, 45, 51, 51, 61, 61, 81, 81, 88, 88, 97, 97, 105, 105, 113, 113, 120, 120, 120, 120, 136, 136, 139, 139, 143, 143, 152, 152, 157, 157, 159, 159, 164, 164, 166, 166, 171, 171, 175, 175, 181, 181, 186, 186, 188, 188, 193, 193, 197, 197, 203, 203, 213, 213, 215, 215, 216, 216, 226, 226, 233, 233, 251, 251, 252, 252, 259, 259, 276, 276, 280, 280, 334, 334, 355, 355, 418, 418, 427, 427, 440, 440, 447, 447, 473, 473, 479, 479, 484, 484, 491, 491, 546, 546, 563, 563, 570, 570, 579, 579, 581, 581, 592, 592, 595, 595, 604, 604, 611, 611, 619, 619, 632, 632, 642, 642, 649, 649, 656, 656, 670, 670, 672, 672, 914, 914, 945, 945, 971, 971, 981, 981, 984, 984, 992, 992, 998, 998, 1000, 1000, 1009, 1009, 1053, 1053, 1097, 1097, 1103, 1103, 1122, 1122, 1162, 1162, 1246, 1246, 1252, 1252, 1274, 1274, 1284, 1284, 1584, 1584, 1593, 1593, 1642, 1642, 1655, 1655, 3217, 3217, 3225, 3225, 3230, 3230, 3258, 3258, 3286, 3286, 3293, 3293], "q = (0, 1/2, 0)": [57, 57, 61, 61, 80, 80, 95, 95, 100, 100, 103, 103, 108, 108, 117, 117, 124, 124, 131, 131, 135, 135, 139, 139, 148, 148, 150, 150, 154, 154, 154, 154, 166, 166, 172, 172, 175, 175, 177, 177, 184, 184, 188, 188, 193, 193, 199, 199, 202, 202, 205, 205, 208, 208, 213, 213, 220, 220, 225, 225, 233, 233, 242, 242, 251, 251, 267, 267, 274, 274, 282, 282, 342, 342, 354, 354, 422, 422, 426, 426, 439, 439, 445, 445, 470, 470, 474, 474, 484, 484, 491, 491, 556, 556, 558, 558, 578, 578, 582, 582, 589, 589, 592, 592, 593, 593, 603, 603, 613, 613, 615, 615, 626, 626, 638, 638, 651, 651, 658, 658, 667, 667, 672, 672, 912, 912, 940, 940, 977, 977, 984, 984, 989, 989, 991, 991, 997, 997, 1002, 1002, 1026, 1026, 1060, 1060, 1089, 1089, 1112, 1112, 1118, 1118, 1160, 1160, 1245, 1245, 1253, 1253, 1268, 1268, 1282, 1282, 1587, 1587, 1590, 1590, 1642, 1642, 1658, 1658, 3219, 3219, 3220, 3220, 3245, 3245, 3255, 3255, 3289, 3289, 3309, 3309], "q = (1/2, 1/2, 0)": [58, 58, 68, 68, 85, 85, 95, 95, 99, 99, 104, 104, 112, 112, 114, 114, 121, 121, 131, 131, 137, 137, 138, 138, 146, 146, 150, 150, 155, 155, 157, 157, 164, 164, 168, 168, 173, 173, 176, 176, 184, 184, 188, 188, 194, 194, 194, 194, 199, 199, 202, 202, 209, 209, 217, 217, 224, 224, 226, 226, 234, 234, 236, 236, 249, 249, 262, 262, 273, 273, 280, 280, 341, 341, 355, 355, 423, 423, 428, 428, 435, 435, 445, 445, 470, 470, 474, 474, 485, 485, 491, 491, 555, 555, 558, 558, 578, 578, 581, 581, 588, 588, 592, 592, 598, 598, 601, 601, 612, 612, 615, 615, 627, 627, 634, 634, 660, 660, 661, 661, 663, 663, 671, 671, 914, 914, 942, 942, 976, 976, 983, 983, 983, 983, 993, 993, 998, 998, 1002, 1002, 1023, 1023, 1058, 1058, 1090, 1090, 1112, 1112, 1119, 1119, 1162, 1162, 1241, 1241, 1249, 1249, 1268, 1268, 1290, 1290, 1588, 1588, 1593, 1593, 1642, 1642, 1653, 1653, 3218, 3218, 3220, 3220, 3245, 3245, 3258, 3258, 3290, 3290, 3300, 3300], "q = (1/2, 1/2, 1/2)": [59, 59, 72, 72, 73, 73, 95, 95, 100, 100, 106, 106, 113, 113, 114, 114, 125, 125, 127, 127, 137, 137, 143, 143, 147, 147, 152, 152, 153, 153, 158, 158, 167, 167, 169, 169, 175, 175, 177, 177, 183, 183, 184, 184, 193, 193, 198, 198, 200, 200, 201, 201, 207, 207, 213, 213, 222, 222, 229, 229, 232, 232, 235, 235, 251, 251, 260, 260, 273, 273, 281, 281, 341, 341, 355, 355, 423, 423, 428, 428, 436, 436, 444, 444, 471, 471, 474, 474, 484, 484, 490, 490, 556, 556, 560, 560, 579, 579, 580, 580, 588, 588, 590, 590, 596, 596, 604, 604, 614, 614, 614, 614, 628, 628, 636, 636, 651, 651, 657, 657, 670, 670, 672, 672, 914, 914, 942, 942, 977, 977, 981, 981, 985, 985, 990, 990, 998, 998, 1003, 1003, 1016, 1016, 1056, 1056, 1102, 1102, 1105, 1105, 1134, 1134, 1148, 1148, 1243, 1243, 1248, 1248, 1270, 1270, 1288, 1288, 1588, 1588, 1593, 1593, 1642, 1642, 1653, 1653, 3218, 3218, 3220, 3220, 3246, 3246, 3257, 3257, 3291, 3291, 3298, 3298], "q = (0, 1/2, 1/2)": [61, 61, 69, 69, 77, 77, 97, 97, 98, 98, 102, 102, 110, 110, 118, 118, 125, 125, 131, 131, 137, 137, 140, 140, 142, 142, 149, 149, 159, 159, 163, 163, 167, 167, 169, 169, 176, 176, 176, 176, 179, 179, 180, 180, 189, 189, 198, 198, 198, 198, 206, 206, 208, 208, 213, 213, 221, 221, 227, 227, 231, 231, 243, 243, 262, 262, 262, 262, 274, 274, 281, 281, 342, 342, 354, 354, 422, 422, 426, 426, 439, 439, 444, 444, 470, 470, 474, 474, 484, 484, 492, 492, 554, 554, 558, 558, 580, 580, 582, 582, 587, 587, 590, 590, 595, 595, 600, 600, 615, 615, 615, 615, 630, 630, 630, 630, 660, 660, 662, 662, 665, 665, 667, 667, 912, 912, 940, 940, 977, 977, 984, 984, 989, 989, 991, 991, 1000, 1000, 1000, 1000, 1022, 1022, 1052, 1052, 1099, 1099, 1104, 1104, 1137, 1137, 1150, 1150, 1246, 1246, 1253, 1253, 1268, 1268, 1282, 1282, 1587, 1587, 1590, 1590, 1642, 1642, 1656, 1656, 3219, 3219, 3220, 3220, 3245, 3245, 3254, 3254, 3291, 3291, 3304, 3304]}, "dispersion_cm-1": {"(ζ, 0, 0)": {"ζ = 0": [0, 0, 0, 69, 73, 80, 81, 82, 83, 90, 102, 107, 113, 113, 115, 117, 117, "…", 3285, 3286, 3290, 3291, 3301], "ζ = 1/4*": [18, 23, 38, 67, 73, 75, 81, 82, 84, 92, 98, 102, 102, 109, 109, "…", 3285, 3286, 3290, 3291, 3301], "ζ = 1/2": [27, 35, 56, 65, 70, 73, 79, 88, 90, 90, 91, 92, 95, 104, 106, 114, "…", 3286, 3286, 3289, 3290, 3301]}, "(0, ζ, 0)": {"ζ = 0": [0, 0, 0, 69, 73, 80, 81, 82, 83, 94, 102, 107, 113, 113, 115, 117, 117, "…", 3251, 3285, 3290, 3296, 3314], "ζ = 1/4*": [27, 33, 68, 73, 74, 82, 84, 86, 92, 92, 94, 110, 112, 113, 116, "…", 3252, 3286, 3290, 3300, 3313], "ζ = 1/2": [57, 57, 61, 61, 80, 80, 95, 95, 100, 100, 103, 103, 108, 108, 117, 117, 123, 123, 131, 131, 135, 135, 139, 139, 148, 148, 150, 150, 154, 154, "…", 3220, 3220, 3245, 3245, 3255, 3255, 3289, 3289, 3309, 3309]}, "(0, 0, ζ)": {"ζ = 0": [0, 0, 0, 69, 73, 80, 81, 82, 83, 90, 102, 107, 113, 113, 115, 117, 121, "…", 3246, 3285, 3286, 3290, 3296], "ζ = 1/4*": [21, 21, 37, 59, 64, 73, 79, 87, 91, 95, 103, 110, 110, 112, 114, 116, "…", 3245, 3285, 3286, 3291, 3296], "ζ = 1/2": [41, 41, 44, 44, 67, 67, 79, 79, 100, 100, 104, 104, 110, 110, 114, 114, 122, 122, 124, 124, 134, 134, 137, 137, 145, 145, 150, 150, 155, 155, "…", 3223, 3223, 3230, 3230, 3242, 3242, 3285, 3285, 3293, 3293]}}, "density_of_states": {"bin_width_cm-1": 200, "percent_of_modes": [28, 15, 17, 10, 8, 8, 4, 2, 2, 0, 0, 0, 0, 0, 0, 0, 7]}, "mean_frequency_cm-1": 729, "mean_frequency_by_element_cm-1": {"Nd": 142, "H": 1622, "S": 686, "O": 506}, "debye_temperature_of_the_mean_frequency_K": 1398, "widest_gap_cm-1": 1554, "branch_groups": [{"branches": 72, "range_cm-1": [0, 314], "kinetic_energy_percent": {"O": 69, "Nd": 16, "S": 11}}, {"branches": 4, "range_cm-1": [333, 357], "kinetic_energy_percent": {"H": 78, "O": 19}}, {"branches": 8, "range_cm-1": [412, 450], "kinetic_energy_percent": {"O": 97}}, {"branches": 8, "range_cm-1": [469, 494], "kinetic_energy_percent": {"O": 95}}, {"branches": 32, "range_cm-1": [542, 676], "kinetic_energy_percent": {"O": 60, "H": 23, "S": 16}}, {"branches": 2, "range_cm-1": [902, 929], "kinetic_energy_percent": {"H": 79, "O": 19}}, {"branches": 2, "range_cm-1": [937, 947], "kinetic_energy_percent": {"H": 68, "O": 28}}, {"branches": 16, "range_cm-1": [970, 1060], "kinetic_energy_percent": {"O": 74, "S": 22}}, {"branches": 8, "range_cm-1": [1083, 1196], "kinetic_energy_percent": {"O": 59, "S": 40}}, {"branches": 8, "range_cm-1": [1232, 1301], "kinetic_energy_percent": {"O": 55, "S": 43}}, {"branches": 4, "range_cm-1": [1583, 1595], "kinetic_energy_percent": {"H": 94}}, {"branches": 2, "range_cm-1": [1641, 1645], "kinetic_energy_percent": {"H": 93}}, {"branches": 2, "range_cm-1": [1651, 1661], "kinetic_energy_percent": {"H": 94}}, {"branches": 12, "range_cm-1": [3215, 3314], "kinetic_energy_percent": {"H": 94}}], "zero_point_energy_meV_per_atom": 135.6, "vibrational_free_energy_meV_per_atom": {"50 K": 135, "100 K": 134, "200 K": 126, "298 K": 113, "600 K": 45, "1000 K": -92}, "vibrational_entropy_J_per_K_mol_atoms": {"50 K": 1.1, "100 K": 4.2, "200 K": 10.4, "298 K": 15.5, "600 K": 27.4, "1000 K": 38.0}, "isochoric_heat_capacity_J_per_K_mol_atoms": {"50 K": 2.6, "100 K": 6.5, "200 K": 11.3, "298 K": 14.4, "600 K": 19.4, "1000 K": 21.9}, "isochoric_specific_heat_at_298_K_J_per_g_K": 0.608, "mean_on_site_force_constant_N_per_m": {"Nd": 227, "H": 240, "S": 1239, "O": 412}, "rms_displacement_along_one_axis_at_298_K_Å": {"Nd": 0.082, "H": 0.208, "S": 0.085, "O": 0.115}, "rms_displacement_along_one_axis_at_0_K_Å": {"Nd": 0.033, "H": 0.153, "S": 0.042, "O": 0.064}, "rms_displacement_by_axis_at_298_K_Å": {"Nd": {"a": 0.092, "b": 0.072, "c": 0.08}, "H": {"a": 0.183, "b": 0.23, "c": 0.209}, "S": {"a": 0.092, "b": 0.08, "c": 0.082}, "O": {"a": 0.119, "b": 0.114, "c": 0.112}}}, "ground_state": {"method": "r²SCAN+rVV10", "program": "our DFT code", "energy_above_hull_meV_per_atom": 7, "magnetic_order_without_4f_moments": "none"}, "notes_on_the_results": {"notes": ["The zone's boundary is listed only where a wave doubles the cell. The softest mode there has 49% of its kinetic energy on Nd, 35% on O and 15% on S, and moves the atoms mostly along b.", "The remaining notes are on the crystal's structure and ground state.", "Its volume ends 7% smaller than in the measured structure from which it began. The calculation leaves out thermal and zero-point expansion.", "Started from a learned potential's guess instead, DFT relaxes the crystal into another form, with space group P2_1/c and 10.50 Å³ per atom, which is 12 meV per atom lower, and which the energy above the hull doesn't count."]}, "run_times": {"this_property": ["Our DFT code, r²SCAN+rVV10 single point, 411 runs: from 16 s (60 atoms, 16 k-points) to 2.0 min (120 atoms, 8 k-points) on 16 vCPUs, summing to 5.5 h.", "Our DFT code, r²SCAN DFPT permittivity and Born charges with their ground state (60 atoms, 18 k-points): 7.5 min on 16 vCPUs (Intel Xeon).", "phonopy, phonon spectrum and thermal properties from given force constants (60 atoms): 20 s on 4 vCPUs (AMD EPYC).", "phonopy, phonon density of states from given force constants (60 atoms): 7 s on 4 vCPUs (AMD EPYC).", "phonopy, phonon dispersion from given force constants (60 atoms): 2 s on 4 vCPUs (AMD EPYC).", "Together these used 90 vCPU-hours."]}}